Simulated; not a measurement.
{"formula": "Zr3Zn3C", "space_group": "Fd-3m", "property": "vacancy", "of": {"defect": "Zr vacancy", "charge": 0}, "method": {"name": "r²SCAN supercell, relaxed in a fixed cell", "program": "dft", "known_error": "In 25 pure metals the vacancy's energy was 0.3 eV from the measured one on average and up to 1.1 eV off; no alloy or metallic compound was checked, and of magnetic compounds only two oxides, whose O vacancies were 0.3 and 0.9 eV too high."}, "notes": ["It is in a supercell of 56 atoms that repeats every 8.6 Å.", "In the compound the chemical potential of Zr is at most its element's, and wherever it is lower, the vacancy costs less by as much."], "structure": {"origin_choice": 2, "cell": {"a": 12.182}, "sites": [["Zr", "48f", 0.4342, 0.125, 0.125], ["Zn", "16c", 0, 0, 0], ["Zn", "32e", 0.2047, 0.2047, 0.2047], ["C", "16d", 0.5, 0.5, 0.5]], "relaxed_in": "r²SCAN", "starting_structure": "a calculated one from the Materials Project"}, "values": {"formation_energy_with_its_atom_put_in_its_element_eV": 3.71, "the_same_with_no_atom_moved_eV": 3.93, "element_as": "ω-Zr (space group P6/mmm, lower in r²SCAN than its usual form)", "change_of_net_moment_muB": 0.0}, "ground_state": {"method": "r²SCAN", "program": "dft", "energy_above_hull_meV_per_atom": 0, "magnetic_order": "none"}, "notes_on_the_results": {"notes": ["Relaxing moves the nearest atoms: 2 C by 0.05 Å outwards.", "A learned potential (PET-OMat) gave DFT its first guess, and found no other low minimum by pushing the atoms around this vacancy."]}, "run_times": {"this_property": ["The learned potential PET-OMat, relaxations of a supercell with a vacancy (55 atoms, 1 defect position): 32 s on 16 vCPUs (AMD EPYC).", "r²SCAN relaxation in a fixed cell, 2 runs (25 k-points): 39 s (56 atoms, 4 steps) and 54 s (55 atoms, 6 steps) on 16 vCPUs (AMD EPYC).", "r²SCAN single point, 5 runs: from 23 s (28 atoms, 400 k-points) to 2.6 min (55 atoms, 200 k-points) on 16 vCPUs (AMD EPYC), summing to 6.8 min.", "r²SCAN single point (28 atoms, 50 k-points): 18 s on 4 vCPUs (AMD EPYC).", "Together these used 2.4 vCPU-hours.", "Its runs, timed or not, include those on the perfect crystal, but not any shared ones behind its element's energy."]}}